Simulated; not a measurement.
{"formula": "NiPdAl2", "space_group": "P4/mmm", "property": "electric field gradients and quadrupole couplings", "method": {"name": "r²SCAN", "program": "our DFT code", "known_error": "In our tests on 74 crystals, 83 quadrupole couplings of various elements lay typically 10% from the measured ones, and within 25% four times in five, though small ones can be far off."}, "notes": ["The gradients are for atoms at rest. Vzz is the tensor's principal value of largest size. A coupling is the size of eQVzz/h, for the isotope's tabulated quadrupole moment Q (Stone, IAEA, INDC(NDS)-0833, 2021).", "The gradient at Pd is what is left of large parts that cancel. In our repeats of gradients over 0.3 × 10²¹ V/m² that passed our other checks, our DFT code's and VASP's sizes differed by over a quarter at 3 of 36 sites of Pd and 12 of 55 of Pt.", "The gradient at Ni is less sure than the known error says. In our repeats of gradients over 0.3 × 10²¹ V/m² that passed our other checks, our DFT code's and VASP's sizes differed by over a quarter at 17 of 48 sites of Ni and 12 of 44 of Ir, against 4% of all others."], "caution": "Some of these results are doubtful; see the notes after them.", "structure": {"cell": {"a": 4.184, "c": 2.986}, "sites": [["Ni", "1a", 0, 0, 0], ["Pd", "1c", 0.5, 0.5, 0], ["Al", "2e", 0, 0.5, 0.5]], "relaxed_in": "r²SCAN", "starting_structure": "a calculated one from the Open Quantum Materials Database"}, "values": {"sites": {"Ni": {"Vzz_1e21_V_per_m2": -0.36, "asymmetry": 0.0, "isotope": "61Ni", "quadrupole_coupling_size_MHz": 1.43, "highest_NQR_line_MHz": 0.714}, "Pd": {"Vzz_1e21_V_per_m2": 1.53, "asymmetry": 0.0, "isotope": "105Pd", "quadrupole_coupling_size_MHz": 24.4, "highest_NQR_line_MHz": 7.32}, "Al": {"Vzz_1e21_V_per_m2": -0.05, "asymmetry": 0.04, "Vzz_axis": "at right angles to c", "isotope": "27Al", "quadrupole_coupling_size_MHz": 0.174, "highest_NQR_line_MHz": 0.052}}}, "ground_state": {"method": "r²SCAN", "program": "our DFT code", "energy_above_hull_meV_per_atom": 63, "magnetic_order": "none"}, "notes_on_the_results": {"notes": ["At Al, a coarser mesh of k-points changes the gradient by 12%.", "Among the atoms of Al, Vzz lies along 2 different directions.", "By Löwdin's projections, Al's p orbital along the axis of Vzz holds 0.78 electrons, and the two across it 0.80 each on average. These counts move charge from anions to cations, so they compare only between sites with like neighbours, and to about 0.03 electron. In our tests an imbalance of under 0.2 electron followed the gradient poorly.", "At Ni and Pd, a coarser mesh of k-points may change the gradient by up to a quarter, or by 0.04 × 10²¹ V/m² where it is small.", "The remaining notes are on the crystal's structure and ground state.", "Another structure of this formula, one from Alexandria in space group P4/mmm too but with its atoms arranged differently, lies 35 meV per atom below the crystal."]}, "run_times": {"this_property": ["Our DFT code, r²SCAN single point with electric field gradients (4 atoms, 18,772 k-points): 8 s on 16 vCPUs (AMD EPYC).", "Our DFT code, r²SCAN single point with electric field gradients (4 atoms, 7,448 k-points): 26 s on 4 vCPUs (Intel Xeon).", "Our DFT code, r²SCAN single point (4 atoms, 3,872 k-points): 10 s on 4 vCPUs (AMD EPYC).", "Together these used 4.5 vCPU-minutes."]}}